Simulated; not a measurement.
{"step": "TaI* → Ta* + I*", "face": "ε-TaN(10-11)", "about": "Part of a network of reactions for the thermal atomic layer deposition of TaN on itself. The slab was cut from the crystal at rev-vdW-DF2's lattice (a = 5.210, c = 2.913 Å), and is 9.2 Å thick, with its lowest 58% of atoms held and N outermost. In rev-vdW-DF2 it had the lowest surface energy of 12 endings with the film's own formula, of 4 low-index faces that aren't polar, each in its smallest cell. In rev-vdW-DF2's tests of this slab with Cl, CO and an adatom, a finer k-mesh than the energies' moved an energy of adsorption by up to 0.02 eV (0.7%), a wider cell (where the site was the same) by 0.006 eV (0.3%), and more held layers by 0.03 eV (1.1%), where the percentages are of those energies' mean size. Vibrations are taken on a rigid slab, so by the reduced mass the stretch of a bond to one of its N, other than H's, can be a quarter or more too low. The film is taken to be this form of the crystal, though it may grow in another, or be amorphous.", "method": "Plane-wave PAW DFT in our DFT code. rev-vdW-DF2 made the structures and vibrations, from starts that learned potentials proposed, and r²SCAN+rVV10, optB88-vdW and RPBE are single points on those structures. optB88-vdW is close kin to rev-vdW-DF2, so their agreement shows little, and RPBE has no dispersion, so it binds large fragments too weakly. A star marks what is adsorbed. Each fragment is alone in its cell on a clean face, where a film that grows is crowded and rough. Energies are electronic, with no zero-point energy unless they say so. The slab is Ta48N48, with its lowest 56 atoms held, in a cell of 1.12 nm² by 25 Å, with a dipole correction. Its k-mesh is 2×2 shifted for structures and 3×3 shifted for energies, which are extrapolated from a Gaussian smearing of 0.2 eV. Each energy had a search for lower electronic states. rev-vdW-DF2's also tested for a magnet, and the other methods have spin only where it found one. Wavenumbers are with the slab held still, so by the reduced mass the stretch of a bond to one of its atoms is too low, by up to about half where that atom is much the lighter. Reactants and products are each at their lowest found, and apart, from runs that aren't among those timed here. Atoms count as bonded within 1.22 times the sum of their covalent radii plus 0.1 Å, and hollows of different stacking aren't told apart.", "search": "The learned potential PET-MAD began 18 scans and 40 guesses with the bonds half made, and refined the lowest, which it also tried at 24 other places. Another learned potential climbed from 32 copies of the lowest tops. DFT tried 3 of the lowest paths, and a lower one may exist. Moves between sites and conformers are taken to be faster than the step. One calculator jumped between all these structures, which is the likely cause of any warning on its trajectory's energy.", "known_errors": ["Against 15 barriers of small molecules on Ru, Rh, Ir and NiAl, derived from measurements (three are those of functionals that match molecular beams, one of them RPBE), the mean absolute error was 0.41 eV (46% of the mean size) in rev-vdW-DF2, 0.50 (55%) in r²SCAN+rVV10, 0.35 (39%) in optB88-vdW and 0.16 (18%) in RPBE. On average rev-vdW-DF2 put the 7 from the gas 0.56 eV (77%) too low, the 5 splittings on the surface 0.29 eV (31%) too low and the 3 recombinations 0.28 eV (22%) too high. In rev-vdW-DF2, 29 differences between them of over 0.2 eV (0.87 on average) were 58% off, and 86% had the right sign. So rev-vdW-DF2 missed our pass mark (0.2 eV and 25%, with differences under 50% off and 85% right in sign). RPBE met it. Trends between faces are barely tested. No measured case had a halogen, a precursor or a large ligand, or was on Mo or a silicide.", "In all 26 whole reactions that were checked against tabulated enthalpies (of metal halides, carbonyls and RuO₄), all four methods put the way from the gaseous precursor to the film too far uphill, by a mean 1.6 to 1.9 eV a molecule (47% to 57% of the mean size). Their spread doesn't show this error, and how it's shared among the steps is unknown.", "A random 162 steps were searched again on PET-MAD alone, about three times as hard and from another seed. In rev-vdW-DF2 its top was over 0.1 eV lower (about 14% of a typical barrier) in 24, and that much higher in 11. Only 10 of the lower ones were converged saddles that lead to the products, and those were at most 0.5 eV lower.", "As a test of the program alone, VASP made r²SCAN+rVV10 single points on the same structures for 1099 steps of smaller fragments without spin. Its barriers differed from our DFT code's by a mean 0.004 eV (0.6% of their mean size), and by at most 0.03."], "outcome": "The top is a saddle that was converged on DFT's forces, with a negative curvature along its mode. DFT relaxations from its two sides gave the structures before and after it. Those could stop at 0.05 eV/Å, so either may be a shelf and no true minimum.", "top_above_the_reactants_eV": {"rev-vdW-DF2": 0.34, "r²SCAN+rVV10": 0.42, "optB88-vdW": 0.37, "RPBE": 0.72, "range": "0.38 eV, 82% of their mean size (0.08 eV without RPBE)"}, "reaction_energy_eV": {"rev-vdW-DF2": 0.25, "r²SCAN+rVV10": 0.32, "optB88-vdW": 0.27, "RPBE": 0.58, "range": "0.33 eV, 93% of their mean size (0.07 eV without RPBE)", "signs": "agree"}, "rates": {"about": "By transition-state theory, at kT/h over the highest in free energy of the top and the two sides, with no tunnelling, diffusion or count of equivalent paths. Where two fragments meet, a constant is per site, and is to be multiplied by both coverages. The adsorbate's atoms vibrate harmonically on a rigid slab, with imaginary modes and those under 50 cm⁻¹ raised to that, which understates the entropy of what is loosely bound.", "°C": [200, 300, 400], "forward": {"rev-vdW-DF2_zero_point_change_to_the_top_eV": -0.01, "rev-vdW-DF2_prefactor_over_the_top_at_300_°C_per_s": "2.0e+12", "log10_rate_constant_per_s": {"rev-vdW-DF2": [8.7, 9.4, 9.8], "r²SCAN+rVV10": [7.9, 8.7, 9.2], "optB88-vdW": [8.4, 9.1, 9.6], "RPBE": [4.7, 6.0, 7.0], "range": [4.0, 3.4, 2.8], "range_without_RPBE": [0.8, 0.7, 0.6]}}, "backward": {"rev-vdW-DF2_zero_point_change_to_the_top_eV": 0.0, "rev-vdW-DF2_prefactor_over_the_top_at_300_°C_per_s": "1.7e+12", "log10_rate_constant_per_s": {"rev-vdW-DF2": [11.3, 11.5, 11.6], "r²SCAN+rVV10": [11.2, 11.4, 11.5], "optB88-vdW": [11.1, 11.3, 11.5], "RPBE": [10.7, 11.0, 11.2], "range": [0.6, 0.5, 0.4], "range_without_RPBE": [0.2, 0.2, 0.1]}}}, "in_rev-vdW-DF2": {"apart": {"TaI*": "Ta to 2 N and 4 Ta", "Ta*": "Ta to 2 N and 4 Ta", "I*": "I to 2 Ta"}, "along_the_path": {"before": {"eV_against_the_top_on_the_structures_mesh": -0.28, "parting_Ta1–I2_Å": 2.74, "bonded": "Ta to 2 N and 4 Ta; I to 1 Ta"}, "top": {"eV_against_the_top_on_the_structures_mesh": 0.0, "parting_Ta1–I2_Å": 3.44, "bonded": "Ta to 2 N and 4 Ta; I to 2 Ta"}, "after": {"eV_against_the_top_on_the_structures_mesh": -0.13, "parting_Ta1–I2_Å": 4.19, "bonded": "Ta to 2 N and 4 Ta; I to 2 Ta"}}, "at_the_top": {"bonds_to_the_slab_Å": {"Ta1–N(s)": [1.99, 2.0], "Ta1–Ta(s)": [2.77, 2.84, 3.08, 3.28], "I2–Ta(s)": [2.91, 3.3]}, "own_bonds_Å": {"Ta1–I2": 3.44}, "bader_charge_e": 0.39, "bader_charges_e": {"Ta1": 0.93, "I2": -0.54}, "work_function_eV": {"clean": 4.28, "with_it": 3.92}, "d_band_centre_of_the_bonded_atoms_when_clean_eV": 0.92, "largest_move_of_a_slab_atom_Å": 0.24, "wavenumbers_cm-1": "41i 44 82 104 142 191", "structure_Å": "Ta1 0.00 0.00 0.91; I2 1.68 2.92 1.62; Ta(s) -1.70 0.15 -1.27; Ta(s) 0.27 -2.51 -0.85; Ta(s) 0.16 2.76 -0.85; N(s) 0.40 0.71 -0.90; Ta(s) 2.46 -0.01 -0.51; N(s) -1.21 -1.42 0.21; Ta(s) 2.47 5.29 -0.54"}}, "run_times": ["a search for a fragment's poses with the learned potential PET-MAD (98 atoms): 189 s on 16 vCPUs (AMD EPYC).", "a search for a step's saddles with the learned potential PET-MAD (98 atoms): 380 s on 16 vCPUs (Intel Xeon).", "rev-vdW-DF2 search for a saddle and its ends in our DFT code, with the learned potential PET-MAD choosing the steps, 2 runs (98 atoms): 1,208 to 1,323 s each on 16 vCPUs (AMD EPYC, Intel Xeon).", "rev-vdW-DF2 relaxation of a slab in our DFT code (96 atoms): 72 s on 16 vCPUs (AMD EPYC).", "rev-vdW-DF2 single point on a slab in our DFT code, with a search for lower electronic states, 3 runs (96 to 98 atoms): 51 to 1,028 s each on 16 vCPUs (AMD EPYC, Intel Xeon).", "r²SCAN+rVV10 single point on a slab in our DFT code, with a search for lower electronic states, 2 runs (96 to 98 atoms): 514 to 565 s each on 16 vCPUs (Intel Xeon).", "optB88-vdW single point on a slab in our DFT code, with a search for lower electronic states, 2 runs (96 to 98 atoms): 78 to 147 s each on 16 vCPUs (AMD EPYC).", "RPBE single point on a slab in our DFT code, with a search for lower electronic states, 2 runs (96 to 98 atoms): 153 to 212 s each on 16 vCPUs (Intel Xeon).", "searches for saddles and their ends with a learned potential, and not DFT (98 atoms): 19 s on one shared H100.", "rev-vdW-DF2 force constants of an adsorbate by finite differences in our DFT code (98 atoms): 437 s on 16 vCPUs (Intel Xeon)."]}